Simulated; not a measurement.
{"formula": "YPdAuIn", "space_group": "F-43m", "property": "Mössbauer parameters", "of": {"nucleus": "197Au"}, "method": {"name": "r²SCAN", "program": "dft", "known_error": "In our tests on ten salts, and no alloy, its splittings missed the measured ones by 0.4 mm/s on average, and by as much where they were small."}, "notes": ["The parameters are for atoms at rest. They are calculated with harder PAW data than usual. Velocities are for the γ ray of 77.3 keV.", "The line was fitted to shifts from −1.47 to +2.45 mm/s, so one outside that range may be further off.", "The values leave out spin–orbit coupling."], "structure": {"cell": {"a": 6.853}, "sites": [["Y", "4a", 0, 0, 0], ["Pd", "4c", 0.25, 0.25, 0.25], ["Au", "4d", 0.75, 0.75, 0.75], ["In", "4b", 0.5, 0.5, 0.5]], "relaxed_in": "r²SCAN", "starting_structure": "a calculated one from the Materials Project"}, "values": {"sites": {"Au": {"isomer_shift_mm_per_s": null, "quadrupole_splitting_mm_per_s": 0}}}, "ground_state": {"method": "r²SCAN", "program": "dft", "energy_above_hull_meV_per_atom": 41, "magnetic_order": "none"}, "notes_on_the_results": {"notes": ["At Au the isomer shift comes out as +4.80 mm/s.", "By Löwdin's projections, Au's d orbitals hold 9.60 electrons. These counts move charge from anions to cations, so they compare only between sites with like neighbours, and to about 0.03 electron.", "The isomer shift is against a source in Pt, from the density at the nucleus by a straight line that is fitted to the measured shifts of 12 sites. It misses those by nearly a fifth of their range, so the shift isn't given as a value."]}, "run_times": {"this_property": ["r²SCAN single point with electric field gradients, 2 runs (4 atoms, 800 eV cutoff): 34 s (17×17×17 k-mesh) and 79 s (23×23×23 k-mesh) on 4 vCPUs (AMD EPYC).", "r²SCAN single point (4 atoms, 14×14×14 k-mesh): 13 s on 4 vCPUs (AMD EPYC).", "Together these used 8.4 vCPU-minutes."]}}